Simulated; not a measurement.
{"formula": "Zr2TaMn", "space_group": "P4mm", "property": "relaxed structure and formation energy", "method": {"name": "r²SCAN", "program": "dft", "known_error": "On alloys and other crystals with few anions or none in our tests, it missed measured formation enthalpies by 0.05 eV per atom and volumes by 1.5% on average. Its competing phases and elements may have used any of our builds. Put on one zero, their energies agreed within 0.13 meV per atom in nine of ten, but about one magnetic run in fifty ended in another state."}, "notes": ["A learned potential took the relaxation's first steps, and DFT finished it. No distortion of lower symmetry was looked for, except any that an order of spins or orbitals brings, so the crystal may be unstable against one.", "The values with spin–orbit coupling rest on a further run, with no atom moved. All the others leave it out.", "The hull is built from a list of measured and predicted phases of these elements, in the same method. Most of those were relaxed by a learned potential and then loosely by DFT, which in a few left the potential's cell as it was.", "In our tests the cohesive energies of 22 transition metals missed by 0.4 eV per atom on average, and a compound carries its elements' errors in proportion.", "The states at the Fermi level are averaged over about 0.1 eV.", "A label such as Zr1 counts that element's sites, in the structure's order.", "The formation energy is relative to ω-Zr (lower in r²SCAN than its usual form), bcc Ta and antiferromagnetic δ-Mn (lower in r²SCAN than its usual form).", "Our list of phases has no other structure of this formula, so none was compared."], "structure": {"cell": {"a": 3.138, "c": 7.454}, "sites": [["Zr", "1a", 0, 0, 0], ["Zr", "1b", 0.5, 0.5, 0.3089], ["Ta", "1a", 0, 0, 0.5896], ["Mn", "1b", 0.5, 0.5, 0.7733]], "relaxed_in": "r²SCAN", "before_relaxation": {"source": "a calculated one from the Alexandria database", "space_group": "P4mm", "cell": {"a": 3.154, "c": 7.442}, "sites": [["Zr", "1a", 0, 0, 0], ["Zr", "1b", 0.5, 0.5, 0.3065], ["Ta", "1a", 0, 0, 0.5863], ["Mn", "1b", 0.5, 0.5, 0.7699]]}}, "values": {"formation_energy_eV_per_atom": 0.08, "energy_above_hull_meV_per_atom": 146, "cohesive_energy_eV_per_atom": 5.56, "band_gap_eV": 0.0, "states_at_fermi_level_per_eV_per_atom": 1.02, "unenhanced_sommerfeld_coefficient_mJ_per_K2_per_mol_of_atoms": 2.4, "density_g_per_cm3": 9.46, "volume_Å3_per_atom": 18.35, "magnetic_order": "none", "formation_energy_with_spin_orbit_eV_per_atom": 0.075, "band_gap_with_spin_orbit_eV": 0.0, "states_at_fermi_level_with_spin_orbit_per_eV_per_atom": 1.03, "dimensions_of_bonding": 3, "is_polar": true, "nearest_neighbours_Å": {"Ta–Mn": 2.61, "Zr–Mn": 2.79, "Zr–Ta": 3.05}, "neighbours": {"Zr1": "4 Mn at 2.79 Å, 1 Ta at 3.06 Å and 8 Zr (4 at 3.14 and 4 at 3.20 Å)", "Zr2": "4 Ta at 3.05 Å and 8 Zr (4 at 3.14 and 4 at 3.20 Å)", "Ta": "4 Mn at 2.61 Å, 5 Zr (4 at 3.05 and 1 at 3.06 Å) and 4 Ta at 3.14 Å", "Mn": "4 Ta at 2.61 Å and 4 Zr at 2.79 Å"}, "shortest_distances_of_other_pairs_Å": {"Mn–Mn": 3.14}, "lowest_mixture_of_other_formulas": [{"formula": "ZrMn2", "space_group": "P6_3/mmc", "share_of_atoms": 0.375, "formation_energy_eV_per_atom": -0.171, "structure_is_from": "the Materials Project"}, {"formula": "Zr", "share_of_atoms": 0.375}, {"formula": "Ta", "space_group": "P-42_1m", "share_of_atoms": 0.25, "formation_energy_eV_per_atom": -0.01, "lies_below_the_elements_reference": true, "structure_is_from": "the Materials Project"}], "energy_above_that_mixture_meV_per_atom": 146}, "notes_on_the_results": {"notes": ["This is the lowest state found from 11 collinear starts. With the two compared states relaxed and with the full k-points, this state lies 18.7 meV per Mn below parallel spins. Of the final runs with clear moments, the lowest is antiferromagnetic, with moments of up to 2.7 μB, and lies 14.6 meV per Mn above the ground state."]}, "run_times": {"relaxation_and_ground_state": ["The learned potential PET-OMat, first guess at the structure, which DFT may not use (4 atoms): 14 s on 4 vCPUs (AMD EPYC).", "r²SCAN single point, 16 runs: from 7 s (4 atoms, 588 k-points, light settings) to 55 s (8 atoms, 400 k-points, spin-polarised, light settings) on 4 vCPUs (Intel Xeon), summing to 6.9 min.", "r²SCAN single point (16 atoms, 192 k-points, spin-polarised, light settings): 19 s on 16 vCPUs (AMD EPYC).", "r²SCAN relaxation, 3 runs (4 atoms): from 16 s (576 k-points, 5 steps) to 43 s (432 k-points, spin-polarised, 6 steps) on 4 vCPUs (Intel Xeon), summing to 79 s.", "r²SCAN relaxation, 5 runs: from 10 s (4 atoms, 2,700 k-points, 6 steps) to 26 s (4 atoms, 2,700 k-points, spin-polarised, 5 steps) on 16 vCPUs, summing to 81 s.", "r²SCAN single point (4 atoms, 576 k-points, spin-polarised, light settings): 48 s on 4 vCPUs (Intel Xeon).", "r²SCAN single point with band energies (4 atoms, 588 k-points, bands at 270 k-points): 16 s on 4 vCPUs (Intel Xeon).", "r²SCAN single point with density of states (4 atoms, 2,000 k-points): 26 s on 4 vCPUs (Intel Xeon).", "r²SCAN+SOC single point with density of states (4 atoms, 2,000 k-points): 25 s on 16 vCPUs (Intel Xeon).", "Together these used 73 vCPU-minutes."]}}